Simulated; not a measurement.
{"formula": "VRhIr2", "space_group": "Amm2", "property": "magnetic ground state among collinear orders", "method": {"name": "r²SCAN", "program": "dft", "known_error": "On metals of V to Ni other than oxides and halides in our tests, it told rightly whether a magnet has a net moment or is an antiferromagnet in 82 of 96, made strong magnets' net moments 14% too large on average, and gave moments to 13 of 22 that have no magnetic order. Its competing phases and elements may have used any of our builds. Put on one zero, their energies agreed within 0.13 meV per atom in nine of ten, but about one magnetic run in fifty ended in another state."}, "notes": ["The values leave out spin–orbit coupling."], "values": {"magnetic_order": "none", "kind_of_order_is_decided_in_this_method": true, "net_moment_μB_per_formula_unit": 0.0}, "structure": {"cell": {"a": 4.313, "b": 5.4, "c": 9.38}, "sites": [["V", "2a", 0, 0, 0], ["V", "2b", 0.5, 0, 0.3353], ["Rh", "4d", 0, 0.2486, 0.2518], ["Ir", "2a", 0, 0, 0.5001], ["Ir", "2b", 0.5, 0, 0.8344], ["Ir", "4e", 0.5, 0.2489, 0.0846]], "relaxed_in": "r²SCAN", "starting_structure": "a calculated one from the Open Quantum Materials Database"}, "ground_state": {"method": "r²SCAN", "program": "dft", "energy_above_hull_meV_per_atom": 0}, "notes_on_the_results": {"notes": ["No lower state came from starting with parallel or opposed spins."]}}